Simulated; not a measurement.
{"formula": "Pb2PaMoO6", "space_group": "C2/m", "property": "Bader charges", "method": {"name": "r²SCAN+U (U = 2.7 eV on Mo), with Bader's analysis of the density", "program": "our DFT code", "known_error": "In our tests on over 100 crystals, our DFT code's and VASP's mean charges of an element differed by 0.01 e in the median, and by about 0.3 e at most, in perchlorates, where our DFT code's match a calculation with all the electrons."}, "notes": ["A Bader charge is not an oxidation state: in a salt it's usually smaller, and in an alloy it also counts how the atoms share the space.", "Our own script averages the atoms' charges, and gives any maximum of the density on a bond between two like atoms of a non-metal or metalloid to those atoms.", "The values leave out spin–orbit coupling.", "The remaining notes are on the crystal's structure and ground state.", "Few compounds of Pa have been made, so a missing competing phase is likelier than usual.", "The ground state's two gaps alone don't show whether spin–orbit coupling has inverted the bands.", "The gap in r²SCAN+U may be too narrow, but a U on Mo or W can also open a gap in a crystal that is really a metal.", "r²SCAN+U can choose the wrong magnetic order, or give one to a crystal that really has none."], "structure": {"cell": {"a": 10.164, "b": 5.921, "c": 6.115, "beta": 125.61}, "sites": [["Pb", "4i", 0.2454, 0, 0.7087], ["Pa", "2a", 0, 0, 0], ["Mo", "2d", 0, 0.5, 0.5], ["O", "4i", 0.2497, 0, 0.1717], ["O", "8j", 0.0576, 0.2547, 0.3113]], "relaxed_in": "r²SCAN+U (U = 2.7 eV on Mo)", "starting_structure": "a calculated one from the Alexandria database"}, "values": {"mean_charges_e": {"Pb": 1.37, "Pa": 2.89, "Mo": 2.0, "O": -1.27}, "mean_basin_volumes_Å3": {"Pb": 21.1, "Pa": 15.3, "Mo": 12.4, "O": 13.3}}, "ground_state": {"method": "r²SCAN+U", "program": "our DFT code", "energy_above_hull_meV_per_atom": 39, "magnetic_order": "antiferromagnetic"}, "run_times": {"this_property": ["Our DFT code, r²SCAN+U single point with Bader charges (20 atoms, 150 k-points, spin-polarised): 30 s on 16 vCPUs (AMD EPYC)."]}}